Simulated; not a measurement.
{"formula": "ScAlTeO6", "space_group": "P-31c", "property": "point defect", "of": {"defect": "Sc on Al's site"}, "method": {"name": "r²SCAN supercell at one k-point, searched from several starting structures in PBEsol, relaxed in VASP, given its energies by single points in our DFT code, corrected for its size, and set against HSE06's band edges", "program": "VASP 6.6.1 for the supercells' structures, with our DFT code for their energies, our DFT code for the band edges and the permittivity, and pydefect 0.10.1 for the correction", "known_error": "This sort of defect wasn't checked systematically, but donors' levels deeper than 0.1 eV were 0.4 eV from measured ones on average, and anion vacancies' 0.6 eV; formation energies were 0.5 eV off for Schottky and Frenkel pairs, nearly all in halides, and a like calculation of neutral oxygen vacancies was 0.8 eV off. All those tests but the oxygen vacancies' had VASP's energies for the supercells, and not our DFT code's. The cells weren't relaxed again in our DFT code, which would usually change the energies only slightly."}, "notes": ["Charges from +2 to −2 were calculated, in a supercell of 72 atoms whose images lie 9.9 Å apart. There, at one mean-value k-point, away from Γ, VASP relaxed 16 defect structures with PBEsol, and then, with r²SCAN, the best at each charge that the defect held. A relaxation stops, often at its first step in the second functional, once it is predicted to gain under 4 meV more in the first or 8 meV in the second, and that gain is counted. One that runs out of steps may have up to 50 meV left. The size correction (after Kumagai and Oba) uses a static permittivity of 13.3 to 13.4 by axis.", "Where Sc has a partly filled d or f shell, its levels are less sure, since r²SCAN misplaces such a shell.", "O₂ is taken as no richer than at 1000 K and 1 bar, and all else is at 0 K.", "An electron that might trap itself beside it wasn't sought. Only the nearest neighbours are listed, so longer bonds may be left out. HSE06 often makes so wide a gap too narrow, by a few tenths of an eV or, in the widest, by over 2 eV, so levels may lie further from one edge or both than is given, and one just inside the true gap may be missed. The edges' error also passes into the formation energies of charged states, and of those with a shallow or localised carrier.", "The remaining notes are on the crystal's structure and ground state.", "The gap in r²SCAN is typically 20 to 30% too narrow, by our tests."], "caution": "Some of these results are doubtful; see the notes after them.", "structure": {"cell": {"a": 4.957, "c": 9.149}, "sites": [["Sc", "2b", 0, 0, 0], ["Al", "2c", "1/3", "2/3", 0.25], ["Te", "2d", "2/3", "1/3", 0.25], ["O", "12i", 0.0026, 0.355, 0.1361]], "relaxed_in": "r²SCAN", "starting_structure": "a calculated one from the Alexandria database"}, "values": {"host_band_gap_eV": 5.29, "stable_charges": [0], "further_charges_may_be_stable": true, "transition_levels": [], "formation_energy_with_fermi_level_at_valence_band_top_eV": {"0": 0.96}, "formation_energy_with_fermi_level_in_mid_gap_eV": 0.96, "growth_for_these_energies": {"favours_the_defect": "most", "chemical_potentials_from_elements_at_0_K_eV": {"Sc": -7.26, "Al": -5.83}, "in_equilibrium_with": ["the phases into which the crystal would decompose, in its place", "solid Al₂TeO₆ (structure by analogy)", "solid Sc₂TeO₆ from the Materials Project"]}}, "ground_state": {"method": "r²SCAN", "program": "our DFT code", "energy_above_hull_meV_per_atom": 24, "magnetic_order": "none"}, "notes_on_the_results": {"notes": ["Aligned by the mean electrostatic potential, HSE06's valence-band top lies 0.84 eV below r²SCAN's, and its conduction-band bottom 0.46 eV above r²SCAN's, whose gap is 3.99 eV with the supercell's settings. These values leave out spin–orbit coupling, which hardly changes the ground state's gap. Unless it is said below, a deep level stays put while those edges move, so its depth changes by that edge's shift.", "The formation energies and levels are from single points in our DFT code with r²SCAN, at the same k-point, on the structures that VASP relaxed: the perfect cell's and the defect's at charges of +2, 0, −1 and −2, and also as the trapped hole distorts it. The elements' energies are our DFT code's too, as the chemical potentials are. The structures, the spins, the orbitals that decide which states count and the relaxation that follows a capture are VASP's. So are r²SCAN's own gap and band edges above, and the energy by which the perfect crystal traps a carrier, which therefore compares only roughly with the energies here.", "At a charge of 0, it has 6 O at 2.05 Å, where Al had 6 O at 1.90 Å. At a charge of −2, it has 6 O at 2.00 to 2.10 Å, where Al had 6 O at 1.90 Å. At a charge of +1 the defect has the localised hole. It is shared by two O, which close from 2.69 to 2.44 Å and hold 61% and 25% of its orbital.", "These energies put the crystal 24 meV per atom above its competing phases of other formulas, which is within the functional's error, so it is taken as level with them, which narrows the chemical potentials' range or fixes them.", "The following capture's numbers are only for information, and aren't settled, since the energy of one of its two charges isn't. At a charge of −2 the defect can capture a hole from the valence-band top, which frees 4.33 eV. The atoms then move, by 1.2 amu^½ Å in mass-weighted distance, and give 1.08 eV to phonons, so the emission peaks at 3.25 eV. Of that relaxation, 0.33 eV is the correction for the cell's size, mostly for the ions' polarisation beyond it. The motion and its forces are only those within the cell. By the forces that set off that motion, the phonons' mean energy is 74 meV, and so the Huang–Rhys factor is 15. That makes the band 0.67 eV wide at half its height in the cold, and 0.71 eV at 300 K. The two states' parabolas cross 2.4 eV up, which is the classical barrier to capture without light. Any error in HSE06's gap passes into these energies. This capture is at the level (−1/−2), 4.33 eV above the valence-band top and 0.97 eV below the conduction-band bottom. That isn't among the levels above, since the state at a charge of −1 misses being stable by 0.24 eV where it comes nearest. In that state, with one unpaired electron and 52% of the atoms' spin on one Te and three O, it has 6 O at 2.03 to 2.08 Å, where Al had 6 O at 1.90 Å.", "At a charge of −2, but for the move of the conduction-band bottom to HSE06's, electrons are bound hardly more deeply than in the perfect crystal, if at all, and may lie on the host. So that charge isn't counted. A hole traps itself beside it by 0.74 eV, and in the perfect crystal by 0.75 eV, both by VASP, so the defect hardly binds it, and the energy and levels at a charge of +1 aren't counted. Whether a charge more negative than 0 is stable isn't known, since that turns on an energy that this method can't give.", "These numbers aren't settled, and are only for information. With the Fermi level at the valence-band top, the formation energy came out at 2.39 eV at a charge of +2, 0.22 eV at +1, 5.76 eV at −1 and 10.09 eV at −2. A localised carrier's energy is from an orbital of the distorted cell without it, and moves with its band edge from r²SCAN to HSE06. Counted from the valence-band top, the runs put the level (+1/0) at 0.73 eV and the level (0/−2) at 4.57 eV."]}, "run_times": {"this_property": ["Our DFT code, r²SCAN single point (18 atoms, 75 k-points): 7 s on 4 vCPUs (AMD EPYC).", "Our DFT code, HSE06 single point with band energies (18 atoms, 32 k-points, bands at 3 k-points): 35 s on 16 vCPUs (AMD EPYC).", "Our DFT code, r²SCAN single point with band energies (18 atoms, 144 k-points, bands at 4 k-points): 12 s on 4 vCPUs (AMD EPYC).", "Our DFT code, r²SCAN DFPT Γ-point phonons, permittivity and Born charges with their ground state (18 atoms, 75 k-points, further k-points of its own for the field's response): 35 s on 16 vCPUs (AMD EPYC).", "pydefect, finite-size charge corrections, 22 runs: 2 to 3 s each on 4 vCPUs (AMD EPYC), summing to 51 s.", "Our DFT code, r²SCAN single point, 6 runs (72 atoms, 1 k-point): from 15 s to 87 s (spin-polarised, charged cell) on 4 vCPUs (Intel Xeon), summing to 4.8 min.", "Our DFT code, r²SCAN single point with band energies (18 atoms, 144 k-points, bands at 14 k-points): 15 s on 4 vCPUs (Intel Xeon).", "Its runs, timed or not, include those on the perfect crystal, and any on an element, but not those behind its hull of competing phases."]}}